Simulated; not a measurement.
{"property": "core-level binding energies and their shifts (XPS)", "surface": "bare TiN(100)", "species": "What this step leaves on the surface.", "step": "Further dissociation, on bare TiN(100): first Hf(NMe₂)₄ dissociates at its bond to NMe₂; and in this step the fragment gives NMe₂ to the face", "equation": "Hf(NMe₂)₃* → Hf(NMe₂)₂* + NMe₂*", "notation": "A star marks what is bound to the surface. NMe₂ is dimethylamido.", "molecules": ["Hf(NMe₂)₄, tetrakis(dimethylamido)hafnium (TDMAH)"], "structure_from": "r²SCAN+rVV10 in our DFT code relaxed it, after a search with a learned potential. Nothing here shows that the step occurs, and the product may have lower forms.", "series": ["Core levels after a step on several surfaces: first Hf(NMe₂)₄ dissociates at its bond to NMe₂; and in this step the fragment gives NMe₂ to the face, changing the surface", "Core levels after a step on bare TiN(100): first M(NMe₂)₄ dissociates at its bond to NMe₂; and in this step the fragment gives NMe₂ to the face, changing the central atom M", "Core levels after a step on bare TiN(100): first HfL₄ dissociates at its bond to L; and in this step the fragment gives L to the face, changing the ligand L", "Core levels after a step on bare TiN(100): Hf(NMe₂)₄ loses one NMe₂ after another, the first as it arrives from the gas, changing the number of ligands already lost"], "slab": "The slab was cut from the bulk crystal, with 4 atomic layers. The lowest 2 are held at the bulk's places. Here its cell has 52 Ti, 56 N, Hf, 8 C and 24 H in all, on 1.16 nm², which makes 0.86 of the added species per nm².", "definition": "A binding energy is the energy that takes one electron out of that atom's core shell, with the other electrons relaxed and the nuclei held, as in the main line of an X-ray photoelectron spectrum (XPS). It counts from the Fermi level. For a shift from a gas, the clean face's work function is added. A shift is this line less the other, so that a positive one is a higher binding energy. Its initial-state part is the change in the depth of the shell's Kohn–Sham level without a hole, and its final-state part is the rest, which is negative where the hole is better screened. Satellites, multiplets and vibrations are left out.", "method": "Plane-wave PAW DFT in VASP 6.6.1, in r²SCAN, RPBE and PBEsol, all on that one structure, with a cutoff of 450 eV, real-space projectors, Gaussian smearing of 0.15 eV, a Γ-centred 3×3 mesh, and the Coulomb kernel cut off across the vacuum. The PAW files are Ti_sv, N_GW, Hf_sv_GW, C and H. Each energy is the difference of two self-consistent total energies, with and without the hole (ΔSCF). The hole is spherical and has no spin, and the rest of the core is frozen. The runs have no spin. The electron goes to the Fermi level. Our own classical correction, for a charge and its mirror image with the calculated dipole, takes out the repulsion of the hole's periodic images. Charges are Bader's, from critic2, and count the hole's own. They're only a rough guide to a shift, since a hole makes its atom's basin swell, and the border between two atoms of one element moves easily. So a species' gain of Bader electrons overstates what the hole draws from the slab, most of all where its atom is bonded to the surface. A bond here is a distance within about 0.4 Å of the sum of two covalent radii.", "scale": "The calculation gives only differences, so each functional is made to match one measured line of each element, which no shift depends on: Hf 4f7/2 at 14.2 eV from the Fermi level in hafnium (as given by the X-Ray Data Booklet); N 1s at 405.52 eV in NH3 gas (as given by Jana and Herbert, 2023); C 1s at 290.84 eV in CH4 gas (as given by Wang and Chong, 2025); Ti 2p3/2 at 453.8 eV from the Fermi level in titanium (as given by the X-Ray Data Booklet).", "known_errors": "Our lab check was on faces of metals, clean and with atoms or small molecules. r²SCAN missed 19 measured shifts of the substrate's own top atoms by 0.07 eV on average, or 20% of their mean size (RPBE by 0.06 eV and PBEsol by 0.06 eV), and by 0.1 at most, and had the right sign in 15 of the 15 of 0.2 eV or more. It missed 34 binding energies by 0.20 eV on average, or 0.05% (RPBE by 0.26 eV and PBEsol by 0.27 eV), and by 0.7 at most. In a change of those from one species or surface to another it missed by 0.29 eV, or 23% of the changes' mean size. That met our own marks. It had no case like this one, with such a species on this sort of substrate, so these values' errors may be larger. A transition metal's own line in a compound is less sure: r²SCAN missed 6 measured shifts of Ti, Cr, Fe and Co between gases by 0.45 eV on average, or 18% (HSE06 by 0.30 eV). The scale of Hf and Ti is set in a metallic crystal, and carries over to other materials less well. On such scales r²SCAN's binding energies of gases were off from measurements by -0.1 to +0.1 eV for Sn, -1.2 to -0.3 eV for Ti, -1.1 to -0.3 eV for Cr, +0.3 to +0.4 eV for Fe and +0.2 to +0.9 eV for Co (at most 0.3%), and no other element was tested. A distance between such a line and another element's has that error too, and shifts between like compounds should be surer. On the molecules by which we chose the PAW files, r²SCAN's shifts differed on average from those of all-electron PySCF, whose whole core relaxes, by 0.04 eV for Hf (2%; 3 molecules; 0.25 eV in the final-state part alone), 0.04 eV for N (1%; 8 molecules; 0.02 eV in the final-state part alone), 0.05 eV for C (1%; 10 molecules; 0.03 eV in the final-state part alone) and 0.09 eV for Ti (3%; 3 molecules; 0.10 eV in the final-state part alone). In tests on Al, Cu or Ru, a line moved by 0.02 eV on average and 0.07 at most with the holes twice as far apart, at the same coverage (6 holes, in PBEsol); by 0.01 eV on average and 0.02 at most with a finer k-mesh (6 holes, in PBEsol); by 0.04 eV on average and 0.14 at most with a cutoff of 600 eV and exact projectors (6 holes, in r²SCAN). At the top of a tall species the holes' distance moved one by 0.11 eV. No thicker slab of a metal was tested. No shift of a surface species from a free molecule was checked against measurements, and such a one also has the error of the face's vacuum level. The lines are for this coverage, and include the field of the species in the other cells. In three PBEsol tests outside metals, a quarter of the coverage moved a line by 0.14 to 0.37 eV, or 14 to 27% of the species' change to the vacuum level. A line also depends on its structure: bonds 0.02 Å shorter moved one molecule's Hf 4f by 0.22 eV.", "doubts_on_the_structure": ["The program warned of the electronic state or energy of the lowest product (density in vacuum).", "Each line's atom is described by its bonds in the structure that was used."], "substrate": {"about": "Its own lines are of a hole in a supercell of 128 atoms of the bulk crystal, at the slab's calculated lattice. The scales' crystals have lattices of their own, so even a pure metal's line can differ a little from the one that sets its scale.", "binding_energy_eV": {"Ti 2p3/2": {"r²SCAN": 454.73, "RPBE": 454.75, "PBEsol": 454.76}, "N 1s": {"r²SCAN": 397.22, "RPBE": 397.22, "PBEsol": 397.43}}, "clean_face's_work_function_eV": {"r²SCAN": 2.71, "RPBE": 2.63, "PBEsol": 2.91}, "work_function_with_the_species_in_r²SCAN_eV": 2.78}, "lines": [{"line": "Hf 4f7/2", "atom": "Hf1", "which_is": "Hf in C4H12HfN2, bonded to 2 N, and to N of the surface", "atoms_like_it_with_itself": 1, "bond_lengths_ang": {"N": [2.04, 2.14], "surface N": [2.05]}, "height_over_the_clean_face's_outermost_heavy_atom_ang": 2.1, "binding_energy_eV": {"r²SCAN": 14.79, "RPBE": 14.74, "PBEsol": 14.69}, "shifts": [{"from": "free Hf(NMe2)4's Hf bonded to 4 N", "eV": {"r²SCAN": -2.7, "RPBE": -2.64, "PBEsol": -2.32}, "initial-state_part_in_r²SCAN_eV": 0.0, "final-state_part_in_r²SCAN_eV": -2.7}], "in_r²SCAN": {"bader_charge_without_and_with_the_hole_e": [1.52, 1.22], "species'_gain_of_bader_electrons_with_the_hole": 1.15, "correction_for_the_hole's_images_already_included_eV": 0.0}}, {"line": "N 1s", "atom": "N2", "which_is": "N in C2H6N, bonded to 2 C, and to 2 Ti of the surface", "atoms_like_it_with_itself": 1, "bond_lengths_ang": {"C": [1.45, 1.46], "surface Ti": [2.2, 2.49]}, "height_over_the_clean_face's_outermost_heavy_atom_ang": 1.9, "binding_energy_eV": {"r²SCAN": 397.84, "RPBE": 397.82, "PBEsol": 397.97}, "shifts": [{"from": "the substrate's own line", "eV": {"r²SCAN": 0.62, "RPBE": 0.6, "PBEsol": 0.53}, "initial-state_part_in_r²SCAN_eV": -0.2, "final-state_part_in_r²SCAN_eV": 0.82}, {"from": "free Hf(NMe2)4's N bonded to 2 C and Hf", "eV": {"r²SCAN": -2.41, "RPBE": -2.46, "PBEsol": -2.26}, "initial-state_part_in_r²SCAN_eV": -0.1, "final-state_part_in_r²SCAN_eV": -2.31}], "in_r²SCAN": {"bader_charge_without_and_with_the_hole_e": [-1.24, -1.2], "species'_gain_of_bader_electrons_with_the_hole": 0.63, "correction_for_the_hole's_images_already_included_eV": -0.02}}, {"line": "C 1s", "atom": "C3", "which_is": "C in C2H6N, bonded to 3 H and N", "atoms_like_it_with_itself": 1, "bond_lengths_ang": {"H": [1.08, 1.1, 1.1], "N": [1.45]}, "height_over_the_clean_face's_outermost_heavy_atom_ang": 2.9, "doubt": "With a hole in every cell the work function is under 2 eV, so the species probably draws too many electrons. In one such test, putting the holes twice as far apart cut those by 30%, and the line by 0.11 eV.", "binding_energy_eV": {"r²SCAN": 285.33, "RPBE": 285.27, "PBEsol": 285.22}, "shifts": [{"from": "free Hf(NMe2)4's C bonded to 3 H and N (the mean of 8 such atoms, at 290.92 eV in r²SCAN, which lie from 290.85 to 290.98)", "eV": {"r²SCAN": -2.88, "RPBE": -2.94, "PBEsol": -2.76}, "initial-state_part_in_r²SCAN_eV": -0.8, "final-state_part_in_r²SCAN_eV": -2.08}], "in_r²SCAN": {"bader_charge_without_and_with_the_hole_e": [0.5, -0.76], "species'_gain_of_bader_electrons_with_the_hole": 0.68, "correction_for_the_hole's_images_already_included_eV": -0.03}}, {"line": "C 1s", "atom": "C4", "which_is": "C in C2H6N, bonded to 3 H and N", "atoms_like_it_with_itself": 3, "bond_lengths_ang": {"H": [1.1, 1.1, 1.1], "N": [1.46]}, "height_over_the_clean_face's_outermost_heavy_atom_ang": 2.6, "binding_energy_eV": {"r²SCAN": 285.83, "RPBE": 285.75, "PBEsol": 285.68}, "shifts": [{"from": "free Hf(NMe2)4's C bonded to 3 H and N (the mean of 8 such atoms, at 290.92 eV in r²SCAN, which lie from 290.85 to 290.98)", "eV": {"r²SCAN": -2.38, "RPBE": -2.46, "PBEsol": -2.31}, "initial-state_part_in_r²SCAN_eV": -0.3, "final-state_part_in_r²SCAN_eV": -2.08}], "in_r²SCAN": {"bader_charge_without_and_with_the_hole_e": [0.43, -0.74], "species'_gain_of_bader_electrons_with_the_hole": 0.6, "range_of_the_like_atoms'_initial-state_shifts_from_this_one_eV": [-0.04, 0.22], "correction_for_the_hole's_images_already_included_eV": -0.02}}, {"line": "N 1s", "atom": "N5", "which_is": "N in C2H6N, bonded to 2 C, and to Ti of the surface", "atoms_like_it_with_itself": 1, "bond_lengths_ang": {"C": [1.44, 1.44], "surface Ti": [1.97]}, "height_over_the_clean_face's_outermost_heavy_atom_ang": 2.1, "binding_energy_eV": {"r²SCAN": 397.82, "RPBE": 397.79, "PBEsol": 397.92}, "shifts": [{"from": "the substrate's own line", "eV": {"r²SCAN": 0.6, "RPBE": 0.57, "PBEsol": 0.48}, "initial-state_part_in_r²SCAN_eV": -0.33, "final-state_part_in_r²SCAN_eV": 0.93}, {"from": "free Hf(NMe2)4's N bonded to 2 C and Hf", "eV": {"r²SCAN": -2.43, "RPBE": -2.49, "PBEsol": -2.31}, "initial-state_part_in_r²SCAN_eV": -0.23, "final-state_part_in_r²SCAN_eV": -2.2}], "in_r²SCAN": {"bader_charge_without_and_with_the_hole_e": [-1.23, -1.19], "species'_gain_of_bader_electrons_with_the_hole": 0.62, "correction_for_the_hole's_images_already_included_eV": -0.02}}, {"line": "N 1s", "atom": "N6", "which_is": "N in C4H12HfN2, bonded to 2 C and Hf, and to Ti of the surface", "atoms_like_it_with_itself": 1, "bond_lengths_ang": {"C": [1.46, 1.46], "Hf": [2.14], "surface Ti": [2.32]}, "height_over_the_clean_face's_outermost_heavy_atom_ang": 2.3, "binding_energy_eV": {"r²SCAN": 398.94, "RPBE": 398.9, "PBEsol": 399.0}, "shifts": [{"from": "the substrate's own line", "eV": {"r²SCAN": 1.72, "RPBE": 1.68, "PBEsol": 1.57}, "initial-state_part_in_r²SCAN_eV": 0.55, "final-state_part_in_r²SCAN_eV": 1.17}, {"from": "free Hf(NMe2)4's N bonded to 2 C and Hf", "eV": {"r²SCAN": -1.31, "RPBE": -1.38, "PBEsol": -1.22}, "initial-state_part_in_r²SCAN_eV": 0.66, "final-state_part_in_r²SCAN_eV": -1.97}], "in_r²SCAN": {"bader_charge_without_and_with_the_hole_e": [-1.31, -1.22], "species'_gain_of_bader_electrons_with_the_hole": 0.68, "correction_for_the_hole's_images_already_included_eV": -0.02}}, {"line": "N 1s", "atom": "N7", "which_is": "N in C4H12HfN2, bonded to 2 C and Hf", "atoms_like_it_with_itself": 1, "bond_lengths_ang": {"C": [1.44, 1.45], "Hf": [2.04]}, "height_over_the_clean_face's_outermost_heavy_atom_ang": 3.5, "doubt": "With a hole in every cell the work function is under 2 eV, so the species probably draws too many electrons. In one such test, putting the holes twice as far apart cut those by 30%, and the line by 0.11 eV.", "binding_energy_eV": {"r²SCAN": 398.48, "RPBE": 398.47, "PBEsol": 398.57}, "shifts": [{"from": "the substrate's own line", "eV": {"r²SCAN": 1.27, "RPBE": 1.25, "PBEsol": 1.13}, "initial-state_part_in_r²SCAN_eV": -0.11, "final-state_part_in_r²SCAN_eV": 1.38}, {"from": "free Hf(NMe2)4's N bonded to 2 C and Hf", "eV": {"r²SCAN": -1.77, "RPBE": -1.8, "PBEsol": -1.66}, "initial-state_part_in_r²SCAN_eV": 0.0, "final-state_part_in_r²SCAN_eV": -1.77}], "in_r²SCAN": {"bader_charge_without_and_with_the_hole_e": [-1.3, -1.21], "species'_gain_of_bader_electrons_with_the_hole": 0.78, "correction_for_the_hole's_images_already_included_eV": -0.08}}, {"line": "C 1s", "atom": "C8", "which_is": "C in C4H12HfN2, bonded to 3 H and N", "atoms_like_it_with_itself": 1, "bond_lengths_ang": {"H": [1.09, 1.1, 1.1], "N": [1.44]}, "height_over_the_clean_face's_outermost_heavy_atom_ang": 3.7, "doubt": "With a hole in every cell the work function is under 2 eV, so the species probably draws too many electrons. In one such test, putting the holes twice as far apart cut those by 30%, and the line by 0.11 eV.", "binding_energy_eV": {"r²SCAN": 286.4, "RPBE": 286.33, "PBEsol": 286.25}, "shifts": [{"from": "free Hf(NMe2)4's C bonded to 3 H and N (the mean of 8 such atoms, at 290.92 eV in r²SCAN, which lie from 290.85 to 290.98)", "eV": {"r²SCAN": -1.81, "RPBE": -1.88, "PBEsol": -1.74}, "initial-state_part_in_r²SCAN_eV": -0.2, "final-state_part_in_r²SCAN_eV": -1.61}], "in_r²SCAN": {"bader_charge_without_and_with_the_hole_e": [0.41, -0.75], "species'_gain_of_bader_electrons_with_the_hole": 0.7, "correction_for_the_hole's_images_already_included_eV": -0.06}}, {"line": "C 1s", "atom": "C9", "which_is": "C in C4H12HfN2, bonded to 3 H and N", "atoms_like_it_with_itself": 3, "bond_lengths_ang": {"H": [1.09, 1.1, 1.11], "N": [1.46]}, "height_over_the_clean_face's_outermost_heavy_atom_ang": 2.8, "binding_energy_eV": {"r²SCAN": 286.43, "RPBE": 286.33, "PBEsol": 286.24}, "shifts": [{"from": "free Hf(NMe2)4's C bonded to 3 H and N (the mean of 8 such atoms, at 290.92 eV in r²SCAN, which lie from 290.85 to 290.98)", "eV": {"r²SCAN": -1.78, "RPBE": -1.88, "PBEsol": -1.75}, "initial-state_part_in_r²SCAN_eV": 0.22, "final-state_part_in_r²SCAN_eV": -2.0}], "in_r²SCAN": {"bader_charge_without_and_with_the_hole_e": [0.35, -0.83], "species'_gain_of_bader_electrons_with_the_hole": 0.65, "range_of_the_like_atoms'_initial-state_shifts_from_this_one_eV": [-0.06, 0.08], "correction_for_the_hole's_images_already_included_eV": -0.02}}, {"line": "Ti 2p3/2", "atom": "Ti10", "which_is": "surface Ti bonded to 5 N, and to N of the species", "atoms_like_it_with_itself": 4, "bond_lengths_ang": {"N": [2.05, 2.11, 2.17, 2.18, 2.25], "species N": [2.49]}, "height_over_the_clean_face's_outermost_heavy_atom_ang": 0.1, "binding_energy_eV": {"r²SCAN": 454.86, "RPBE": 454.84, "PBEsol": 454.85}, "shifts": [{"from": "the substrate's own line", "eV": {"r²SCAN": 0.13, "RPBE": 0.08, "PBEsol": 0.09}, "initial-state_part_in_r²SCAN_eV": 0.19, "final-state_part_in_r²SCAN_eV": -0.06}], "in_r²SCAN": {"bader_charge_without_and_with_the_hole_e": [1.76, 1.38], "range_of_the_like_atoms'_initial-state_shifts_from_this_one_eV": [-0.11, 0.24], "correction_for_the_hole's_images_already_included_eV": 0.0}}, {"line": "N 1s", "atom": "N11", "which_is": "surface N bonded to 5 Ti, and to Hf of the species", "atoms_like_it_with_itself": 1, "bond_lengths_ang": {"Ti": [2.07, 2.2, 2.2, 2.23, 2.25], "species Hf": [2.05]}, "height_over_the_clean_face's_outermost_heavy_atom_ang": 0.1, "binding_energy_eV": {"r²SCAN": 397.18, "RPBE": 397.19, "PBEsol": 397.4}, "shifts": [{"from": "the substrate's own line", "eV": {"r²SCAN": -0.04, "RPBE": -0.03, "PBEsol": -0.04}, "initial-state_part_in_r²SCAN_eV": -0.13, "final-state_part_in_r²SCAN_eV": 0.09}], "in_r²SCAN": {"bader_charge_without_and_with_the_hole_e": [-1.88, -1.54], "correction_for_the_hole's_images_already_included_eV": 0.0}}], "agreement_of_the_functionals": {"shifts_whose_sign_they_agree_on": 13, "shifts_whose_sign_they_disagree_on": 0, "other_shifts_within_0.1_eV_of_zero_in_one_or_more": 2, "their_mean_span": "0.15 eV, or 9% of the shifts' mean size"}, "clean_face's_top_atoms'_binding_energies_in_r²SCAN_eV": ["N bonded to 5 Ti, 0.0 Å deep: 396.83", "Ti bonded to 5 N, 0.2 Å deep: 454.80", "N bonded to 6 Ti, 2.2 Å deep: 397.44", "Ti bonded to 6 N, 2.2 Å deep: 454.55"], "structure": {"about": "In Å, with z along the outward normal. The atoms with lines are numbered, and the rest of the species and the slab's nearest atoms follow.", "cell_ang": [[10.77, 0.0, 0.0], [0.0, 10.77, 0.0], [0.0, 0.0, 22.0]], "atoms": ["Hf1 0.00 0.00 0.00", "N2 -3.99 0.39 -0.17", "C3 -3.38 1.22 0.86", "C4 -4.84 -0.55 0.54", "N5 -3.27 4.15 0.03", "N6 0.26 -2.12 0.19", "N7 0.40 1.43 1.40", "C8 1.07 2.69 1.58", "C9 1.55 -2.57 0.72", "Ti10 -2.50 -0.35 -2.02", "N11 -0.28 0.03 -2.03", "C -0.09 0.88 2.65", "H 0.42 3.45 2.04", "H 1.96 2.59 2.23", "H 1.41 3.07 0.61", "H 0.72 0.72 3.38", "H -0.57 -0.10 2.48", "H -0.86 1.51 3.12", "C -4.41 4.79 0.63", "C -2.15 4.19 0.94", "H -5.34 4.55 0.10", "H -4.56 4.47 1.67", "H -4.30 5.90 0.65", "H -2.35 3.60 1.85", "H -1.94 5.22 1.27", "H -1.26 3.79 0.47", "C -0.80 -2.93 0.78", "H 2.35 -1.90 0.39", "H 1.77 -3.60 0.37", "H 1.54 -2.61 1.82", "H -1.79 -2.57 0.48", "H -0.71 -3.98 0.45", "H -0.74 -2.94 1.88", "H -5.28 -1.30 -0.12", "H -4.27 -1.11 1.30", "H -5.67 -0.05 1.07", "H -2.62 1.85 0.42", "H -4.11 1.87 1.37", "H -2.91 0.59 1.63", "Ti -3.20 3.80 -1.90", "N -4.47 -0.87 -2.27", "Ti -0.29 0.01 -4.10", "N -2.75 1.74 -2.17", "N -2.35 -0.37 -4.18", "N -1.97 -2.46 -2.09", "Ti 0.14 -2.12 -2.12", "Ti -0.70 2.18 -2.22", "Ti -4.80 1.25 -2.03", "Ti 1.90 0.46 -2.15", "Ti -6.47 -1.24 -2.27", "N -5.24 3.33 -2.10", "Ti 5.10 -5.35 -2.25", "N 2.23 -1.65 -2.14", "N -1.10 4.19 -2.11", "Ti 2.63 -3.71 -2.25", "N 1.40 2.53 -2.10", "N 0.56 -4.14 -2.10", "N -3.61 -4.91 -2.18", "Ti -1.53 -4.54 -2.25", "N 4.69 -3.30 -2.10", "Ti -4.01 -2.89 -2.28", "Ti -4.39 -0.77 -4.29", "Ti -2.77 1.69 -4.24"]}, "run_times": ["the ground state of a slab in VASP, in PBEsol and then RPBE and then r²SCAN (141 atoms): 4,025 s on 16 vCPUs (AMD EPYC).", "a core hole of a slab in VASP, in PBEsol and then RPBE and then r²SCAN, 11 runs (141 atoms): 2,823 to 8,945 s each on 16 vCPUs (AMD EPYC, Intel Xeon)."]}